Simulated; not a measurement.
{"formula": "La3AgGa3", "space_group": "C2/m", "property": "orbital make-up of the electronic states", "method": {"name": "r²SCAN, with Löwdin's projections of the states", "program": "our DFT code", "known_error": "In our tests on 61 crystals, our DFT code and VASP agreed within 0.05 eV on a centre and 1 point on a share nine times in ten, but another choice of orbitals often changes a share by 10 to 60% of itself, and typically moves a centre by 0.1 eV, or by 0.3 for an early metal's d and 0.7 for a metal's p."}, "notes": ["Our DFT code projects the states on free atoms' orbitals, made orthogonal by Löwdin's method, and our own script averages over energy, so counts and shares are approximate.", "A shell's centre is the mean energy of the middle 80% of its filled states, over all its element's atoms, and its marks are the means around their 10% and 90% points. Its count includes its share of the bonds, so a formally empty shell has one too.", "Energies are from the Fermi level, and states are counted down to −12 eV, or −17 for La 5d, Ga 4s and Ga 4p. A shell may have gaps between its marks, so its centre is a mean and needn't be a level. Weight in a distant band can pull a mark far out, and the centre too.", "Densities of states are of both spins, and are converged to about 5%, except beside narrow peaks and in dips. Those at the Fermi level are averaged over about 0.1 eV, so beside a steep edge they take in its tail.", "The rest of the states lies in shells that aren't named, such as most elements' outer s, or in no orbital, as between the atoms. Most metals' empty p shells aren't projected on, so their neighbours' counts and shares take in part of that weight.", "The d shell of La is wide enough to take in part of the neighbours' states, so its weight in the filled states and at the Fermi level can be too high.", "The f shell of La is empty in the free atom, so its count is mixed in from other states, and its weight in the filled states and at the Fermi level depends much on the projection."], "structure": {"cell": {"a": 11.081, "b": 4.662, "c": 15.251, "beta": 110.85}, "sites": [["La", "4i", 0.0183, 0, 0.2716], ["La", "4i", 0.1795, 0, 0.5745], ["La", "4i", 0.3279, 0, 0.8844], ["Ag", "4i", 0.3679, 0, 0.1097], ["Ga", "4i", 0.0775, 0, 0.9562], ["Ga", "4i", 0.3119, 0, 0.2753], ["Ga", "4i", 0.4727, 0, 0.5764]], "relaxed_in": "r²SCAN", "starting_structure": "a calculated one from the Alexandria database"}, "values": {"filled_shells": {"La 5d": {"electrons_per_atom": 2.0, "centre_eV": -1.69, "lower_mark_eV": -5.7, "upper_mark_eV": -0.3}, "La 4f": {"electrons_per_atom": 0.1, "centre_eV": -1.11, "lower_mark_eV": -4.4, "upper_mark_eV": -0.2}, "Ag 4d": {"electrons_per_atom": 9.7, "centre_eV": -5.1, "lower_mark_eV": -5.7, "upper_mark_eV": -4.5}, "Ga 4s": {"electrons_per_atom": 1.2, "centre_eV": -6.03, "lower_mark_eV": -7.6, "upper_mark_eV": -3.1}, "Ga 4p": {"electrons_per_atom": 2.3, "centre_eV": -1.59, "lower_mark_eV": -5.0, "upper_mark_eV": -0.3}}, "states_at_the_fermi_level_per_eV_per_atom": 0.52, "mean_states_per_eV_per_atom_in_ranges_from_the_fermi_level": {"−1.5 to 0 eV": 0.82, "−0.3 to 0 eV": 0.66, "0 to 0.3 eV": 0.78, "0 to 1.5 eV": 0.73}, "shares_at_the_fermi_level_percent": {"La 5d": 49, "Ga 4p": 36, "La 4f": 6, "Ag 4d": 1, "Ga 4s": 1, "the rest": 7}, "states_at_the_fermi_level_per_eV_per_atom_of_its_element": {"La 5d": 0.6, "La 4f": 0.071, "Ag 4d": 0.052, "Ga 4s": 0.013, "Ga 4p": 0.44}}, "ground_state": {"method": "r²SCAN", "program": "our DFT code", "energy_above_hull_meV_per_atom": 23, "magnetic_order": "none"}, "notes_on_the_results": {"notes": ["Within 1.5 eV of the Fermi level the density of states, per eV and atom and averaged over about 0.1 eV, is highest (1.14) at +0.30 eV. It stays above half of that from +0.03 to +0.83 eV. Within 1.5 eV of the Fermi level it is lowest (0.50) at +0.90 eV."]}, "run_times": {"this_property": ["Our DFT code, r²SCAN single point with density of states (14 atoms, 9×9×9 k-mesh, 16×16×16 k-mesh for the density of states): 5.2 min on 16 vCPUs (AMD EPYC)."]}}